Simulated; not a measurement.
{"formula": "LiEu2Al(CN2)4", "space_group": "C2/c", "property": "orbital make-up of the electronic states", "method": {"name": "r²SCAN, with Löwdin's projections of the states", "program": "our DFT code", "known_error": "In our tests on 61 crystals, our DFT code and VASP agreed within 0.05 eV on a centre and 1 point on a share nine times in ten, but another choice of orbitals often changes a share by 10 to 60% of itself, and typically moves a centre by 0.1 eV, or by 0.3 for an early metal's d and 0.7 for a metal's p."}, "notes": ["Our DFT code projects the states on free atoms' orbitals, made orthogonal by Löwdin's method, and our own script averages over energy, so counts and shares are approximate.", "A shell's centre is the mean energy of the middle 80% of its filled states, over all its element's atoms, and its marks are the means around their 10% and 90% points. Its count includes its share of the bonds, so a formally empty shell has one too.", "Energies are from the valence-band top, and states are counted down to −12 eV. A shell may have gaps between its marks, so its centre is a mean and needn't be a level. Weight in a distant band can pull a mark far out, and the centre too.", "The shares of the highest filled and the lowest empty state are means over any states that are degenerate with them. Those within 0.3 eV can differ, since a flatter band nearby can outweigh that state.", "The rest of the states lies in shells that aren't named, such as most elements' outer s, or in no orbital, as between the atoms. Most metals' empty p shells aren't projected on, so their neighbours' counts and shares take in part of that weight.", "The d shell of Eu is wide enough to take in part of the neighbours' states, so its weight in the filled states can be too high.", "These states are calculated without spin–orbit coupling, which would split Eu 4f.", "The remaining notes are on the crystal's structure and ground state.", "r²SCAN can make the volume of a compound of divalent Eu 5% too small.", "r²SCAN puts europium's filled 4f states too high, so the real gap may be much wider than r²SCAN's.", "r²SCAN can choose the wrong magnetic order, or give one to a crystal that really has none."], "caution": "Some of these results are doubtful; see the notes after them.", "values": {"filled_shells": {"Eu 5d": {"electrons_per_atom": 0.9, "centre_eV": -6.57, "lower_mark_eV": -9.4, "upper_mark_eV": -3.2}, "Eu 4f": {"electrons_per_atom": 6.9, "centre_eV": -0.13, "lower_mark_eV": -0.2, "upper_mark_eV": -0.1}, "Al 3p": {"electrons_per_atom": 0.9, "centre_eV": -8.72, "lower_mark_eV": -10.1, "upper_mark_eV": -4.4}, "C 2p": {"electrons_per_atom": 1.9, "centre_eV": -7.82, "lower_mark_eV": -8.9, "upper_mark_eV": -6.9}, "N 2p": {"electrons_per_atom": 4.0, "centre_eV": -6.39, "lower_mark_eV": -9.6, "upper_mark_eV": -3.7}}, "shares_within_0.3_eV_of_the_valence_band_top_percent": {"Eu 4f": 98, "Eu 5d": 1, "N 2p": 1, "C 2p": 1}, "shares_within_0.3_eV_of_the_conduction_band_bottom_percent": {"Eu 5d": 52, "Eu 4f": 11, "C 2p": 7, "N 2p": 7, "Al 3p": 1, "the rest": 21}, "shares_of_the_highest_filled_state_percent": {"Eu 4f": 98, "N 2p": 1}, "shares_of_the_lowest_empty_state_percent": {"Eu 5d": 49, "Eu 4f": 12, "C 2p": 5, "N 2p": 5, "Al 3p": 1, "the rest": 28}, "other_spins_edge_below_the_valence_band_top_eV": 3.22, "other_spins_edge_above_the_conduction_band_bottom_eV": 0.3, "top_and_bottom_have_opposite_spins": false}, "structure": {"cell": {"a": 7.188, "b": 19.816, "c": 7.189, "beta": 119.97}, "sites": [["Li", "4e", 0, 0.1304, 0.25], ["Eu", "4e", 0, 0.6272, 0.25], ["Eu", "4e", 0, 0.8728, 0.25], ["Al", "4e", 0, 0.3676, 0.25], ["C", "8f", 0.1261, 0.2511, 0.1239], ["C", "8f", 0.2348, 0.4787, 0.4833], ["N", "8f", 0.1208, 0.3139, 0.1285], ["N", "8f", 0.1345, 0.1904, 0.1162], ["N", "8f", 0.2211, 0.4156, 0.4704], ["N", "8f", 0.2471, 0.0389, 0.9993]], "relaxed_in": "r²SCAN", "starting_structure": "a calculated one from the Open Quantum Materials Database"}, "ground_state": {"method": "r²SCAN", "program": "our DFT code", "energy_above_hull_meV_per_atom": 7, "magnetic_order": "ferromagnetic", "kind_of_order_is_decided_in_this_method": false}, "notes_on_the_results": {"notes": ["What a shell has below the lowest energy that is counted, as in the 2s bands of N, O and F, is left out, so its count can be short. That limit may run through a band here, so the marks and centres of Al 3p may depend on it.", "The remaining notes are on the crystal's structure and ground state.", "The magnetic order is undecided, since the lowest states are too close to rank with confidence.", "The gap depends on the order: in r²SCAN and on the same k-points, another state, with opposed spins and no net moment, has a gap that is 0.09 eV wider."]}, "run_times": {"this_property": ["Our DFT code, r²SCAN single point with density of states (32 atoms, 5×5×5 k-mesh, 900-point k-mesh for the density of states, spin-polarised): 8.1 min on 16 vCPUs (Intel Xeon)."]}}